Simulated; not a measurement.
{"formula": "Cs3ZnH5", "space_group": "I4/mcm", "property": "band gap", "method": {"name": "HSE06, without phonons or spin–orbit coupling, but for the values that name the coupling", "program": "dft", "known_error": "In our tests on 150 semiconductors to which it gave 1 to 4 eV, HSE06 missed the measured gap by 0.3 eV on average, and was up to about 1 eV too narrow in ionic ones."}, "structure": {"cell": {"a": 8.246, "c": 12.206}, "sites": [["Cs", "4a", 0, 0, 0.25], ["Cs", "8h", 0.1781, 0.6781, 0], ["Zn", "4b", 0, 0.5, 0.25], ["H", "4c", 0, 0, 0], ["H", "16l", 0.1149, 0.6149, 0.3297]], "relaxed_in": "r²SCAN", "starting_structure": "a calculated one from the Materials Project"}, "values": {"band_gap_eV": 3.7, "gap_type": "direct", "valence_top_at": "Γ", "conduction_bottom_at": "Γ", "least_direct_gap_eV": 3.7, "band_gap_with_spin_orbit_eV": 3.7}, "ground_state": {"method": "r²SCAN", "program": "dft", "energy_above_hull_meV_per_atom": 0, "band_gap_eV": 3.12, "magnetic_order": "none"}, "notes_on_the_results": {"notes": ["Spin–orbit coupling doesn't change the gap in r²SCAN on this structure, and so is taken not to change HSE06's."]}, "run_times": {"this_property": ["HSE06 single point (18 atoms, 16 k-points): 11 s on 16 vCPUs (AMD EPYC).", "r²SCAN+SOC single point with band energies (18 atoms, 3×3×3 k-mesh, with a search for the band edges over many further k-points): 11 s on 16 vCPUs (AMD EPYC).", "Together these used 5.9 vCPU-minutes.", "Of these, the runs added for a study of the band edges with spin–orbit coupling (methods run: r²SCAN+SOC) used 2.9 vCPU-minutes.", "A calculation may also rest on runs that weren't added for it."]}}